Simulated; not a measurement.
{"formula": "Ti10CoSb5", "space_group": "I422", "property": "a calculation that gave no result", "of": {"calculation": "a core-hole calculation", "settings": {"element": "Ti"}}, "method": {"name": "a core-hole calculation in r²SCAN, for the crystal as relaxed in r²SCAN", "program": "VASP 6.6.1"}, "notes": ["The remaining notes are on the crystal's structure and ground state.", "r²SCAN puts the magnetic metals Cr, Fe and Co too low in energy beside many of their compounds, so one that has been made can seem unstable, most of all where that element is among its competing phases.", "r²SCAN can give a metal moments that are too large, or that the real one lacks, and can choose the wrong order."], "caution": "The crystal's structure or ground state is in some doubt; see the notes after the results.", "structure": {"cell": {"a": 10.45, "c": 5.228}, "sites": [["Ti", "4c", 0, 0.5, 0], ["Ti", "16k", 0.0748, 0.2177, 0.2384], ["Co", "2a", 0, 0, 0], ["Sb", "2b", 0, 0, 0.5], ["Sb", "8j", 0.1636, 0.6636, 0.25]], "relaxed_in": "r²SCAN", "starting_structure": "a calculated one, made by putting other elements into a structure from the Materials Project or the Crystallography Open Database and relaxing it with the learned potential PET-OMat"}, "ground_state": {"method": "r²SCAN", "program": "our DFT code", "energy_above_hull_meV_per_atom": 5, "magnetic_order": "antiferromagnetic", "kind_of_order_is_decided_in_this_method": false}, "notes_on_the_results": {"notes": ["It was stopped before it finished.", "The remaining notes are on the crystal's structure and ground state.", "The magnetic order is undecided, since the lowest states are too close to rank with confidence.", "A non-collinear magnetic order, of which none was calculated, is likely to be lower.", "In its magnetic order, a distortion shifts atoms by up to 0.01 Å, which is averaged out in the structure that is given."]}, "run_times": {"this_calculation": ["VASP, r²SCAN ground state with its core levels, unfinished (32 atoms, 175 k-points, spin-polarised): 20 h on 16 vCPUs (AMD EPYC)."]}}